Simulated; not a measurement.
{"formula": "BaTb2S4", "space_group": "Pnma", "property": "point defect", "of": {"defect": "Ba on Tb's site", "site": ["Tb", "4c", 0.0697, 0.25, 0.392]}, "method": {"name": "HSE06 supercell at one k-point, with the atoms held where r²SCAN+rVV10 left them after a search in PBEsol, and corrected for its size", "program": "VASP 6.6.1, with our DFT code for the band gap and the permittivities, and pydefect 0.10.1 for the correction", "known_error": "This sort of defect wasn't checked systematically, but donors' levels deeper than 0.1 eV were 0.3 eV from measured ones on average, and anion vacancies' 0.5 eV; it binds localised holes less deeply than our study in r²SCAN, by up to 2 eV in the widest gaps."}, "notes": ["Only the nearest neighbours are listed, so longer bonds may be left out.", "The remaining notes are on the crystal's structure and ground state.", "Tb is calculated as trivalent, with its 4f electrons held in the core, so their moment and levels are left out. Its PAW file is pslibrary's, regenerated with an added f projector that was set by agreement with VASP.", "The gap in r²SCAN+rVV10 is usually too narrow, but the 4f levels that are left out, above all Pr's and Tb's, can really lie inside a wide gap, and make the real one narrower still."], "caution": "Some of these results are doubtful; see the notes after them.", "structure": {"cell": {"a": 12.22, "b": 4.044, "c": 14.525}, "sites": [["Ba", "4c", 0.2432, 0.25, 0.1614], ["Tb", "4c", 0.0697, 0.25, 0.392], ["Tb", "4c", 0.0781, 0.25, 0.8979], ["S", "4c", 0.0808, 0.25, 0.5781], ["S", "4c", 0.2916, 0.25, 0.8345], ["S", "4c", 0.3737, 0.25, 0.5229], ["S", "4c", 0.4791, 0.25, 0.2827]], "relaxed_in": "r²SCAN+rVV10", "starting_structure": "a calculated one from the Materials Project"}, "values": {"host_band_gap_eV": 2.58, "stable_charges": [0, -1], "further_charges_may_be_stable": true, "transition_levels": [{"charges": "0/-1", "above_valence_band_eV": null, "below_conduction_band_eV": null}]}, "ground_state": {"method": "r²SCAN+rVV10", "program": "our DFT code", "energy_above_hull_meV_per_atom": 0, "magnetic_order_without_4f_moments": "none"}, "notes_on_the_results": {"notes": ["Charges from +1 to −1 were calculated, in a supercell of 84 atoms whose images lie 12.1 Å apart. There, at one mean-value k-point, away from Γ, VASP relaxed ten defect structures with PBEsol, and then, with r²SCAN+rVV10, the best at each charge that the defect held. A relaxation stops, often at its first step in the second functional, once it is predicted to gain under 4 meV more in the first or 8 meV in the second, and that gain is counted. One that runs out of steps may have up to 50 meV left. The size correction (after Kumagai and Oba) uses a static permittivity of 13.7 to 15.5 by axis. Of two sites it is on the one that is lowest at a charge of −1, by 0.29 eV in PBEsol. Its other charges were started only there, and on another site its levels may differ.", "VASP then ran HSE06 on three of the defect's structures and on the perfect cell, with the atoms held. Those are the states that were stable in r²SCAN or might become so, and the hybrid hasn't tested any other charge. The valence-band top is the perfect cell's highest level, moved by r²SCAN's step from its k-point to the true top, and the gap of 2.6 eV is HSE06's by our DFT code. The 4f electrons of Tb are held in the core, so any band edge, level or trapping that they would bring is left out.", "As the Fermi level rises through the gap, the defect's charge goes from 0 to −1. (0/−1) isn't settled: at a charge of 0, the study in r²SCAN, with self-interaction taken out, traps its hole, and the hybrid binds it less than that study does, and by under 0.6 eV if at all, on a structure from that study. It isn't known whether the defect can turn positive.", "Counting from the valence-band top, the study from r²SCAN+rVV10's energies, in the same gap, has (0/−1) at 0.54 eV. That study's energy at a charge of 0 isn't plain r²SCAN's, whose self-interaction tends to spread a carrier. The trapped hole's energy is taken from its orbital, as calculated in the same structure without that carrier.", "At a charge of −1, it has 6 S at 2.94 to 3.12 Å, where Tb had 6 S at 2.71 to 2.77 Å, and lies 0.4 Å off the site.", "With self-interaction taken out, the study in r²SCAN traps a hole 0.54 eV from the valence-band top, at a charge of 0. Methods can differ by half an eV or more on such a carrier, even on one structure.", "These further numbers aren't settled. A state at a charge of 0 isn't counted, since a carrier is bound less than in r²SCAN with its self-interaction taken out. If it is counted, then by HSE06's own states, at 0 and −1, (0/−1) lies 0.27 eV above the valence-band top.", "No starting structure put a second hole into the first one's distortion, so a state with two may lie lower than any here, which would deepen its level or add one.", "HSE06 often makes so wide a gap too narrow, by a few tenths of an eV or, in the widest, by over 2 eV, so levels may lie further from one edge or both than is given, and one just inside the true gap may be missed."]}, "run_times": {"this_property": ["Our DFT code, r²SCAN single point (28 atoms, 12 k-points): 29 s on 4 vCPUs (Intel Xeon).", "Our DFT code, r²SCAN single point (28 atoms, 81 k-points): 12 s on 16 vCPUs (Intel Xeon).", "Our DFT code, r²SCAN single point with band energies (28 atoms, 12 k-points, bands at 45 k-points): 22 s on 16 vCPUs (Intel Xeon).", "Our DFT code, r²SCAN single point with band energies, 2 runs (28 atoms, bands at 4 k-points): 35 s (24 k-points) and 40 s (12 k-points) on 4 vCPUs (Intel Xeon).", "Our DFT code, HSE06 single point (28 atoms, 12 k-points): 2.6 min on 32 vCPUs (Intel Xeon).", "Our DFT code, r²SCAN DFPT Γ-point phonons, permittivity and Born charges with their ground state (28 atoms, 24 k-points, 160-point k-mesh for the field's response in a reduced basis): 34 min on 16 vCPUs (Intel Xeon).", "pydefect, finite-size charge corrections, 16 runs: 2 to 3 s each on 4 vCPUs (AMD EPYC), summing to 40 s.", "Its runs, timed or not, include those on the perfect crystal, and the semilocal search for the defect's structures."]}}